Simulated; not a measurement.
{"fragment": "cyclo[CH(O)CH2CH2CHCHCH]", "formula": "C6H8O", "face": "Ru(10-15)", "about": "Part of a network of reactions for the thermal atomic layer deposition of Ru on itself. The slab was cut from the crystal at rev-vdW-DF2's lattice (a = 2.711, c = 4.276 Å), and is 7.2 Å thick, with its lowest 50% of atoms held. It has narrow (0001) terraces, between steps of both close-packed sorts. In rev-vdW-DF2's tests of this slab with Cl, CO and an adatom, a finer k-mesh than the energies' moved an energy of adsorption by up to 0.01 eV (0.6%), a wider cell (where the site was the same) by 0.01 eV (0.6%), and more held layers by 0.13 eV (7.0%), where the percentages are of those energies' mean size.", "method": "Plane-wave PAW DFT. rev-vdW-DF2 made the structures and vibrations, from starts that learned potentials proposed, and r²SCAN+rVV10, optB88-vdW and RPBE are single points on those structures. optB88-vdW is close kin to rev-vdW-DF2, so their agreement shows little, and RPBE has no dispersion, so it binds large fragments too weakly. A star marks what is adsorbed. Each fragment is alone in its cell on a clean face, where a film that grows is crowded and rough. Energies are electronic, with no zero-point energy unless they say so. The slab is Ru80, with its lowest 40 atoms held, in a cell of 1.35 nm² by 25 Å, with a dipole correction. Its k-mesh is 2×2 shifted for structures and 3×3 for energies, which are extrapolated from a Gaussian smearing of 0.2 eV. Each energy had a search for lower electronic states. rev-vdW-DF2's also tested for a magnet, and the other methods have spin only where it found one. Free molecules and solids were relaxed in rev-vdW-DF2 too, in cells and meshes of their own, and each method has one cutoff for them and the slab. Atoms count as bonded within 1.22 times the sum of their covalent radii plus 0.1 Å, and hollows of different stacking aren't told apart. Wavenumbers are with the slab held still, so by the reduced mass the stretch of a bond to one of its atoms is too low, by up to about half where that atom is much the lighter.", "search": "The learned potential PET-MAD relaxed 112 starts, which were made by docking it at random sites. It then tried 96 changes to the lowest. Another learned potential relaxed 144 more starts. DFT relaxed 5 of the proposed structures.", "known_errors": ["Against 9 binding energies of H, O and small molecules on Ru, Rh and Ir, derived from measurements, the mean absolute error was 0.33 eV (29% of the mean size) in rev-vdW-DF2, 0.49 (43%) in r²SCAN+rVV10, 0.33 (29%) in optB88-vdW and 0.29 (25%) in RPBE. In rev-vdW-DF2, all of them were too strong. RPBE's error is mostly that of NH₃ and two alkanes, which it binds too weakly or not at all. In rev-vdW-DF2, 7 differences between them of over 0.2 eV (0.61 on average) were 25% off, and 100% had the right sign. So rev-vdW-DF2 missed our pass mark (0.2 eV and 25%, with differences under 50% off and 85% right in sign). Trends between faces are barely tested. No measured case had a halogen, a precursor or a large ligand, or was on Mo or a compound.", "A random 75 early fragments were searched again, about three times as hard and from another seed. In rev-vdW-DF2 that found a state over 0.1 eV lower (3% of a mean formation energy) in 6 of them, by at most 0.8 eV. The larger ones among them had had about 50 to 65 starts on PET-MAD, where later ones have 112."], "first_starts_that_became_something_else_on_PET-MAD": {"cyclo[C(O)CH2CH2CHCHCH]* + H*": 8, "cyclo[CCH(O)CH2CH2CHCH]* + H*": 4, "[CH]1[CH][CH]2[O][CH]2[CH2][CH2]1*": 4, "cyclo[CCHCH(O)CH2CH2CH]* + H*": 4, "others": 4}, "formation_energy_eV": {"reaction": "H2O(g) + 6 CH4(g) → cyclo[CH(O)CH2CH2CHCHCH]* + 9 H2(g)", "rev-vdW-DF2": 4.05, "r²SCAN+rVV10": 4.52, "optB88-vdW": 4.0, "RPBE": 6.77, "range": "2.77 eV, 57% of their mean size (0.52 eV without RPBE)", "signs": "agree"}, "in_rev-vdW-DF2": {"bonded": "O to 3 Ru; C to 1 Ru (×2); C to 2 Ru", "bonds_to_the_slab_Å": {"O1–Ru(s)": [2.13, 2.19, 2.25], "C4–Ru(s)": [2.13], "C6–Ru(s)": [2.39, 2.49], "C8–Ru(s)": [2.15]}, "own_bonds_Å": {"O1–C2": 1.47, "C2–C4": 1.53, "C4–C6": 1.45, "C6–C8": 1.45, "C8–C10": 1.52, "C2–C13": 1.53, "C10–C13": 1.53}, "bader_charge_e": -0.81, "bader_charges_e": {"O1": -1.0, "C2": 0.44, "C4": -0.15, "C6": -0.15, "C8": -0.15, "C10": 0.03, "C13": 0.04}, "work_function_eV": {"clean": 4.87, "with_it": 4.27}, "d_band_centre_of_the_bonded_atoms_when_clean_eV": -1.45, "largest_move_of_a_slab_atom_Å": 0.08, "wavenumbers_cm-1": "95 114 152 180 241 282 290 340 405 457 507 547 597 705 752 757 794 825 873 877 897 956 992 1038 1076 1126 1156 1175 1262 1278 1293 1296 1317 1333 1374 1398 1409 2734 2917 2941 2956 2959 2973 2980 3058", "poses_and_their_eV_above_it_on_the_structures_mesh": [["O to 3 Ru; C to 1 Ru (×2); C to 2 Ru", 0.0], ["O to 2 Ru; C to 1 Ru (×3)", 0.0], ["O to 3 Ru; C to 1 Ru (×2); C to 2 Ru", 0.06], ["O to 2 Ru; C to 1 Ru (×3)", 0.1], ["O to 1 Ru; C to 1 Ru (×2); C to 2 Ru", 0.1]], "structure_Å": "O1 0.00 0.00 0.47; C2 0.65 0.10 1.78; H3 0.37 -0.84 2.30; C4 2.17 0.19 1.73; H5 2.66 -0.63 2.27; C6 2.80 1.48 1.90; H7 3.80 1.50 2.35; C8 2.06 2.72 1.86; H9 2.52 3.54 2.43; C10 0.54 2.64 1.98; H11 0.05 2.80 0.99; H12 0.18 3.47 2.60; C13 0.07 1.30 2.54; H14 -1.04 1.24 2.51; H15 0.37 1.20 3.60; Ru(s) 0.93 0.04 -1.45; Ru(s) -1.42 1.14 -0.75; Ru(s) -1.12 -1.53 -0.74; Ru(s) 3.23 0.27 -0.12; Ru(s) 2.95 2.98 -0.08"}, "run_times": ["a search for a fragment's poses with the learned potential PET-MAD (95 atoms): 607 s on 16 vCPUs (AMD EPYC).", "relaxations with a learned potential, and not DFT (95 atoms): 10 s on one shared H100.", "rev-vdW-DF2 relaxation of a slab, 6 runs (80 to 95 atoms): 45 to 483 s each on 16 vCPUs (AMD EPYC, Intel Xeon).", "rev-vdW-DF2 single point on a slab, with a search for lower electronic states, 4 runs (80 to 95 atoms): 31 to 861 s each on 16 vCPUs (AMD EPYC, Intel Xeon).", "r²SCAN+rVV10 single point on a slab, with a search for lower electronic states, 2 runs (80 to 95 atoms): 170 to 236 s each on 16 vCPUs (AMD EPYC).", "optB88-vdW single point on a slab, with a search for lower electronic states, 2 runs (80 to 95 atoms): 45 to 115 s each on 16 vCPUs (AMD EPYC, Intel Xeon).", "RPBE single point on a slab, with a search for lower electronic states, 2 runs (80 to 95 atoms): 39 to 52 s each on 16 vCPUs (AMD EPYC).", "rev-vdW-DF2 force constants of an adsorbate by finite differences in the DFT code, 3 runs (95 atoms): 630 to 827 s each on 16 vCPUs (AMD EPYC)."]}